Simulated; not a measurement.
{"fragment": "N2O", "formula": "N2O", "covered_by": "acac*, 5 in the cell, or 3.1 a nm²", "abbreviations": {"acac": "acetylacetonate, C5H7O2"}, "face": "Ir(111)", "about": "Part of a network of reactions for the thermal atomic layer deposition of Ir on itself. The slab was cut from the crystal at rev-vdW-DF2's lattice (a = 3.859 Å), and is 11.1 Å thick, with its lowest 67% of atoms held. In rev-vdW-DF2's tests of this slab with Cl, CO and an adatom, a finer k-mesh than the energies' moved an energy of adsorption by up to 0.02 eV (1.0%), a wider cell (where the site was the same) by 0.05 eV (2.3%), and more held layers by 0.06 eV (2.9%), where the percentages are of those energies' mean size.", "method": "Plane-wave PAW DFT in our DFT code. rev-vdW-DF2 made the structures and vibrations, from starts that learned potentials proposed, and r²SCAN+rVV10, optB88-vdW and RPBE are single points on those structures. optB88-vdW is close kin to rev-vdW-DF2, so their agreement shows little. RPBE has no dispersion, so it binds large fragments too weakly, to the slab and to each other. A star marks what is adsorbed. Energies are electronic, with no zero-point energy unless they say so. PET-MAD ran with D3 dispersion. The slab is Ir150, with its lowest 100 atoms held, in a cell of 1.61 nm² by 30 Å, with a dipole correction. Its k-mesh is 2×2 shifted for structures and 3×3 shifted for energies, which are extrapolated from a Gaussian smearing of 0.2 eV. Each energy had a search for lower electronic states. rev-vdW-DF2's also tested for a magnet, and the other methods have spin only where it found one. In a bond or a structure the slab's atoms are marked (s) and the layer's (l), and z is from the slab's highest atom under the layer alone. Atoms count as bonded within 1.22 times the sum of their covalent radii plus 0.1 Å, and hollows of different stacking aren't told apart. Wavenumbers are with the slab held still, so by the reduced mass the stretch of a bond to one of its atoms is too low, by up to about half where that atom is much the lighter. The layer is held still too, so the stretch of a heavy atom's bond to one of its light atoms can be several times too low. The layer's copies are spectators, and whatever the equation names is added to them. Every structure has that same count, which stay whole on the slab but are arranged anew, and its energy is taken against the layer alone, as its own search arranged it, which needn't be the lowest way. What is added can squeeze the spectators into the rest of a small cell, which can cost more than on a wide face at this coverage. Only a metal atom that is added, bare or in a complex, may bond to spectators, and not if one of its ligands is their like. Any other bond to one counts as another species, and so as another step. Whether such a layer would form, or last at a process's temperature, isn't tested here.", "the_layer_alone_in_rev-vdW-DF2": {"copies_by_their_bonds": {"C to 1 Ir; O to 1 Ir (×2)": 3, "C to 1 Ir (×2); O to 1 Ir (×2)": 2}}, "known_errors": ["Against 9 binding energies of H, O and small molecules on Ru, Rh and Ir, derived from measurements, the mean absolute error was 0.33 eV (29% of the mean size) in rev-vdW-DF2, 0.49 (43%) in r²SCAN+rVV10, 0.33 (29%) in optB88-vdW and 0.29 (25%) in RPBE. In rev-vdW-DF2, all of them were too strong. RPBE's error is mostly that of NH₃ and two alkanes, which it binds too weakly or not at all. In rev-vdW-DF2, 7 differences between them of over 0.2 eV (0.61 on average) were 25% off, and 100% had the right sign. So rev-vdW-DF2 missed our pass mark (0.2 eV and 25%, with differences under 50% off and 85% right in sign). Trends between faces are barely tested. No measured case had a halogen, a precursor or a large ligand, or was on Mo or a compound.", "That check is of clean faces. Among spectators only two values were checked, water's binding among O on Ru and CO's barrier to burning among O on Rh (with 0.44 of a layer, against the measured 0.5), and the mean absolute error was 0.18 eV (20% of the mean size) in rev-vdW-DF2, 0.33 (37%) in r²SCAN+rVV10, 0.18 (21%) in optB88-vdW and 0.27 (30%) in RPBE. These are too few for a pass.", "A lower arrangement may exist. A fragment that is no step's reactant has seldom had such a start.", "Of 161 random states and tops on covered faces, a search twice as long from another seed found one lower by over 0.1 eV for 29 (18%), by 1.12 eV at most, and only a higher one for 25. It found one for 1 of the 2 that had none.", "In 14 random cases with no spin in the narrower cells, VASP's r²SCAN+rVV10 gave the saddles' heights over their two ends within 0.008 eV of this program's on average (1.0% of their mean size), and 0.04 eV at worst."], "search": "The learned potential PET-MAD relaxed 56 starts, and then 64 changes to the lowest. The starts brought the free molecule down onto the layer or into a hole in it, or took its poses from the clean face, so a lower form may lie behind a barrier. Some were set aside, as it bonded to a spectator (6 starts); two spectators came within bonding distance (1 start); it broke up (1 start). Another learned potential relaxed the lowest again. DFT relaxed 7 of the proposed structures. The given state is from one that was taken from the path of a step.", "reaction": "N2O(g) → N2O*", "its_energy_eV": {"covered": {"rev-vdW-DF2": -0.9, "r²SCAN+rVV10": -1.09, "optB88-vdW": -0.82, "RPBE": 0.66, "range": "1.75 eV, 202% of their mean size (0.27 eV without RPBE)", "signs": "differ, but only by RPBE's"}, "clean": {"rev-vdW-DF2": -0.56, "r²SCAN+rVV10": -0.74, "optB88-vdW": -0.59, "RPBE": 0.26}}, "rise_from_the_clean_face_eV": {"rev-vdW-DF2": -0.34, "r²SCAN+rVV10": -0.35, "optB88-vdW": -0.23, "RPBE": 0.41, "range": "0.76 eV, 229% of their mean size (0.12 eV without RPBE)", "signs": "differ, but only by RPBE's"}, "entrance": {"about": "A rough estimate of what it costs to get through the layer. PET-MAD pressed the molecule through the layer onto the slab and lifted it off in several ways, and DFT relaxed only the highest point of the lowest one or two, with the height of its centre held and springs that keep its bonds from stretching far, which can raise it. A point whose layer then moved by over 0.8 Å is passed over, so the easiest way in may be lower. It lay 2.7 Å from the slab. That is no saddle, it includes any rearranging of the layer, and the factor has no entropy.", "above_the_free_molecule_eV": {"r²SCAN+rVV10": 0.17, "optB88-vdW": 0.27, "RPBE": 1.0, "signs": "agree"}, "°C": [200, 300, 400], "log10_Boltzmann_factor": {"rev-vdW-DF2": [-2.7, -2.2, -1.9], "r²SCAN+rVV10": [-1.8, -1.5, -1.3], "optB88-vdW": [-2.9, -2.4, -2.0], "RPBE": [-10.7, -8.8, -7.5], "range": [8.9, 7.3, 6.2], "range_without_RPBE": [1.1, 0.9, 0.7]}}, "in_rev-vdW-DF2": {"bonded": "N to 1 Ir; O to 1 Ir", "bonded_on_the_clean_face": "N to 1 Ir; O to 1 Ir", "bonds_to_the_slab_Å": {"N1–Ir(s)": [2.0], "O3–Ir(s)": [2.06]}, "own_bonds_Å": {"N1–N2": 1.21, "N2–O3": 1.39}, "bader_charge_e": -0.86, "bader_charges_e": {"N1": -0.33, "N2": 0.07, "O3": -0.6}, "work_function_eV": {"the_layer_alone": 3.24, "with_it": 3.6}, "wavenumbers_cm-1": "155 176 188 355 428 433 565 723 1510", "to_the_nearest_spectators_Å": ["O3–H(l) 2.19", "N1–H(l) 2.33", "N2–H(l) 2.47"], "structure_Å": "N1 0.00 0.00 1.92; N2 -0.55 0.87 2.56; O3 -1.22 1.93 1.95; Ir(s) 0.10 -0.23 -0.06; Ir(s) -1.23 2.12 -0.10; H(l) -0.20 3.80 2.45; H(l) -0.77 -1.87 3.09; H(l) -2.70 0.59 3.76"}, "notes": ["Some of the clean face's values are from a cell of another width."], "doubts": ["Some of these results are doubtful; see the notes after them."], "notes_on_the_results": {"doubts": ["In rev-vdW-DF2 2 of 7 starts of N2O* didn't stay as they were. The lowest of those became N2* + O*, 2.01 eV below the given state, which may be short-lived."]}, "run_times": ["a search for a fragment's layers with the learned potential PET-MAD (276 atoms): 7,503 s on 16 vCPUs (AMD EPYC).", "anneals by molecular dynamics, and relaxations with a learned potential, and not DFT (220 atoms): 168 s on one shared H100.", "relaxations with a learned potential, and not DFT, 2 runs (220 to 223 atoms): 4 to 5 s each on one shared H100.", "rev-vdW-DF2 relaxation of a slab in our DFT code, 12 runs (220 to 223 atoms): 295 to 2,513 s each on 16 vCPUs (AMD EPYC, Intel Xeon).", "a run of our DFT code that needed more memory (220 atoms): 724 s on 32 vCPUs (AMD EPYC).", "rev-vdW-DF2 single point on a slab in our DFT code, with a search for lower electronic states (220 atoms): 925 s on 60 vCPUs (Intel Xeon).", "a search for a fragment's poses with the learned potential PET-MAD (153 atoms): 1,184 s on 16 vCPUs (AMD EPYC).", "a search for a fragment's poses among spectators with the learned potential PET-MAD (223 atoms): 4,529 s on 16 vCPUs (Intel Xeon).", "rev-vdW-DF2 single point on a slab in our DFT code, with a search for lower electronic states, 3 runs (220 to 223 atoms): 1,006 to 3,268 s each on 32 vCPUs (AMD EPYC, Intel Xeon).", "r²SCAN+rVV10 single point on a slab in our DFT code, with a search for lower electronic states, 3 runs (220 to 223 atoms): 509 to 624 s each on 32 vCPUs (AMD EPYC, Intel Xeon).", "optB88-vdW single point on a slab in our DFT code, with a search for lower electronic states, 3 runs (220 to 223 atoms): 193 to 394 s each on 32 vCPUs (Intel Xeon).", "RPBE single point on a slab in our DFT code, with a search for lower electronic states, 3 runs (220 to 223 atoms): 120 to 149 s each on 32 vCPUs (AMD EPYC).", "rev-vdW-DF2 single point on a slab in our DFT code, with a search for lower electronic states (220 atoms): 176 s on 16 vCPUs (AMD EPYC).", "rev-vdW-DF2 force constants of an adsorbate by finite differences in our DFT code (223 atoms): 1,098 s on 16 vCPUs (AMD EPYC).", "rev-vdW-DF2 relaxation with a molecule's height held in our DFT code, with the learned potential PET-MAD choosing the steps, 2 runs (223 atoms): 874 to 1,427 s each on 16 vCPUs (Intel Xeon)."]}